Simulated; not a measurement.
{"series": "Guests put into the same voids of amorphous Ta₅₀N₃₂O₁₈, in which only the guest changes", "guest": "Si", "host": "amorphous Ta₅₀N₃₂O₁₈", "what": "One extra Si atom, put in turn into each cell's roomiest void and the roomiest that lies 4.5 Å or more from that, and the lowest way that was found out of the place in which it comes to rest. That can be the site of a host atom, which it has pushed away. These are single hops, often uphill or with neighbours moving too, and not a path across the film.", "method": "Plane-wave PAW DFT in our DFT code, in neutral cells at the host's own lattice, with a Gaussian smearing of 0.1 eV and no vibrational terms. r²SCAN relaxed the atoms to about 0.025 eV/Å, and ran climbing-image elastic bands to 0.06, at the one k-point (¼, ¼, ¼) and without the program's default test that a top has only one unstable direction. Its energies are single points with a search for lower electronic states, on a shifted 2×2×2 mesh, with a smooth cutoff centred on 540 eV, and are extrapolated to no smearing. PBEsol and RPBE have the same structures, scaled to the host's volume in that functional, with no relaxation or search of their own, so a very low barrier can come out negative. They start from r²SCAN's state, or for a foreign guest from V to Ni afresh, with a moment on it.", "search": "The learned potential PET-MAD-S 1.6 let the guest fall, up to six times, to any lower state that it found within 2 Å or behind a barrier under 0.3 eV. It then pulled it in up to 16 directions until it rested in a well 2 Å or more away, and relaxed up to six of those paths. r²SCAN ran up to four of the lowest. From r²SCAN's start, another learned potential then made bands to up to 32 points around the guest, and r²SCAN ran up to three of the lowest. Where r²SCAN met a lower start, both searches proposed again from there, for up to six rounds in all. r²SCAN's lowest band from the last start that moves the guest 1.8 Å or more is given, with any that ends in a well preferred.", "definitions": "The solution energy is the cell's with the guest, less the host's and that of an atom of the guest's element. Where the host relaxed to a lower state once the guest was taken out, that state is the reference (host_settled_by_eV). The barrier is the path's top over its start, and the top over the element is the sum of those two. Any settling of the glass along the path counts in its top and end. An element's reference is its crystal, relaxed in each functional: diamond-type Si. A rate is (kT/h) exp(−barrier/kT), with that prefactor assumed, for a guest that is already at the start. It ignores the hop back, and so is no rate of diffusion. Neighbours lie within 0.45 Å of the sum of the two covalent radii. Charges and volumes are Bader's, and are null where the program warned of unstable basins at or beside the guest, and for Be, whose charges proved erratic. Moments are Hirshfeld's, and in a host that is otherwise no magnet a small one on the cell alone may be an artefact. atoms_near lists those within 3.6 Å of the guest, by their x, y and z from it in Å. band is at the one k-point, and gives each image's distance of the guest from its start in Å, and its energy in eV. Of the other bands, an unfinished one was usually stopped as too high, so its top is no saddle, and one to no well ends under 0.05 eV below its top. band's_warnings are the program's own codes. estimated_change_at_a_relaxed_volume_eV comes from the pressures and the bulk modulus, and isn't included in any value.", "lab_check": "This missed its check. It rests on three loose measurements of Cu's activation energy, with a mark of 25% on average. The last probably includes the energy of solution, and our mean top over the element is 58% under it. We found no value that we could use for amorphous Ta–N, Ta–Si–N, Ti–Si–N, W–N or a carbide. In 32 scored cases in metallic glasses the same barrier was on average 53% off, and too low in all. So these single hops' barriers and rates shouldn't be taken for those of long-range diffusion. No solution energy was checked.", "known_errors": "Sites differ, so in nitrides and carbides a case's mean solution energy has a standard error of about 0.24 eV (34% of its typical size), and its mean barrier one of 0.23 eV (18%). In other hosts those are 0.16 eV (26%) and 0.18 eV (16%). A missed path leaves a barrier too high, and a missed site leaves a solution energy too high and usually its barrier too low. A settling of the glass that no run exposed counts as binding, and leaves a solution energy too low. The later rounds of the search lowered the first round's top by over 0.1 eV in 161 of 791 voids. In 5% of hops the motion across the top is chiefly the host's, so the barrier of the guest's own step may differ. In 15 cases, a search twice as hard from another seed moved 90 solution energies by a mean of 0.24 eV (31% of their mean size): 22 down and 14 up by over 0.1 eV, and at worst by 2.0. It moved 88 barriers by a mean of 0.29 eV (22% of their mean size): 22 down and 24 up by over 0.1 eV, and at worst by 2.5. It moved those 15 cases' mean barriers by a mean of 0.16 eV (12% of their mean size). Going from the one k-point to the mesh moved 1309 barriers of voids and vacancies by a mean of 0.05 eV (5% of their mean size), and a 3×3×3 mesh then moved 16 voids' barriers by a mean of 0.02 eV (1% of their mean size). VASP's r²SCAN, on the same structures, differed from 23 barriers by a mean of 0.005 eV (0.5% of their mean size). The test of a top's order left 13 voids' barriers unchanged, 12 of them in metallic glasses. Three more, in trial cells of nitrides, gave no comparison, as the repeat found a lower start. No larger cell was tried.", "the_host": {"cells": "3 periodic cells with no surface, chosen from four or five for a low energy and no strong Bragg peak, though so small a cell can be partly ordered or demixed. Learned potentials quenched them from the melt (NEP89, under 1 GPa, at about 100 and 600 K/ps; PET-MAD-S 1.6 at about 300 K/ps), with springs to keep hot anions from pairing. The learned PET-MAD-S 1.6 annealed each briefly and kept whichever of 410 or more local disturbances, swaps of unlike atoms among them, lowered it, and r²SCAN relaxed it to about zero stress. Such a glass can still settle further, and a deposited film can be more porous, less pure or crystalline.", "atoms_in_a_cell": {"N": 36, "O": 20, "Ta": 56}, "in_r²SCAN_without_spin": {"density_g_cm3": 13.16, "one_cell's_rough_bulk_modulus_GPa": 230, "states_at_the_Fermi_level_per_eV_and_atom": 0.28, "mean_Bader_charges_e": {"N": -1.71, "O": -1.29, "Ta": 1.56}}}, "over_the_voids": {"solution_energy_eV": {"count": 6, "mean": {"PBEsol": 0.23, "RPBE": 0.73}, "r²SCAN's_range": [-0.39], "r²SCAN's_standard_error": 0.23, "methods'_agreement_beyond_0.05_eV": {"on_each_member's_sign": {"agree": 6, "disagree": 0}, "on_each_pair's_order": {"agree": 10, "disagree": 2, "too_close_to_tell": 3}}}, "barrier_eV": {"count": 6, "mean": {"r²SCAN": 1.32, "PBEsol": 1.2, "RPBE": 1.25}, "r²SCAN's_range": [1.01, 1.83], "r²SCAN's_standard_error": 0.11, "methods'_agreement_beyond_0.05_eV": {"on_each_member's_sign": {"agree": 6, "disagree": 0}, "on_each_pair's_order": {"agree": 12, "disagree": 0, "too_close_to_tell": 3}}}, "top_over_the_element_eV": {"count": 6, "mean": {"r²SCAN": 1.87, "PBEsol": 1.43, "RPBE": 1.98}, "r²SCAN's_range": [1.44], "r²SCAN's_standard_error": 0.16, "methods'_agreement_beyond_0.05_eV": {"on_each_member's_sign": {"agree": 6, "disagree": 0}, "on_each_pair's_order": {"agree": 14, "disagree": 1}}}}, "voids": [{"cell": 1, "barrier_eV": {"PBEsol": 0.9, "RPBE": 1.09}, "end_over_start_eV": {"PBEsol": 0.49, "RPBE": 0.67}, "log10_of_the_hop's_rate_per_s": {"100 °C": {"r²SCAN": -3.5, "PBEsol": 0.8, "RPBE": -1.8, "spread": 4.3}, "400 °C": {"r²SCAN": 4.0, "PBEsol": 6.4, "RPBE": 5.0, "spread": 2.4}}, "in_r²SCAN": {"start's_distance_from_the_void_Å": 2.3, "at_the_start": {"neighbours": {"N": {"count": 2, "shortest_Å": 1.72, "mean_Å": 1.8}, "Ta": {"count": 5, "shortest_Å": 2.5, "mean_Å": 2.64}}, "charge_e": 0.92, "volume_Å³": 12.4, "moment_μB": 0.0}, "host_atoms_displaced_over_1_Å_at_the_start": {"N": 1, "Ta": 1}, "rise_in_the_cell's_pressure_on_insertion_GPa": 2.82, "estimated_change_at_a_relaxed_volume_eV": {"solution_energy": -0.15, "barrier": 0.12}, "at_the_top": {"neighbours": {"O": {"count": 1, "shortest_Å": 1.71, "mean_Å": 1.71}, "Ta": {"count": 6, "shortest_Å": 2.47, "mean_Å": 2.84}}, "charge_e": 0.53, "volume_Å³": 13.8, "moment_μB": 0.0}, "moving_most_across_the_top": "the guest", "at_the_end": {"neighbours": {"O": {"count": 1, "shortest_Å": 1.7, "mean_Å": 1.7}, "Ta": {"count": 6, "shortest_Å": 2.48, "mean_Å": 2.78}}, "charge_e": 0.37, "volume_Å³": 13.7, "moment_μB": 0.0}, "jump_Å": 1.91, "neighbours_left_behind": 4, "other_atoms_that_moved_over_1_Å": ["Ta 1.3", "N 1.1", "N 1.0"], "band": [[0.0, 0.0], [0.7, 0.08], [0.7, 0.18], [0.8, 0.82], [0.9, 0.81], [1.0, 1.03], [1.2, 0.82], [1.2, 0.77], [1.7, 1.12], [1.9, 0.81], [1.9, 0.67]], "other_bands'_tops_eV": ["3.35", "1.52 (unfinished)"], "moved_with_spin": false, "rise_in_the_cell's_pressure_from_start_to_top_GPa": -1.6}}, {"cell": 1, "solution_energy_eV": {"r²SCAN": 0.52, "PBEsol": 0.24, "RPBE": 1.01}, "barrier_eV": {"r²SCAN": 1.01, "PBEsol": 0.89, "RPBE": 0.86}, "top_over_the_element_eV": {"r²SCAN": 1.53, "RPBE": 1.87}, "end_over_start_eV": {"r²SCAN": -0.61, "PBEsol": -0.47, "RPBE": -0.37}, "log10_of_the_hop's_rate_per_s": {"100 °C": {"r²SCAN": -0.8, "PBEsol": 0.9, "RPBE": 1.2, "spread": 2.0}, "400 °C": {"r²SCAN": 5.6, "PBEsol": 6.5, "RPBE": 6.7, "spread": 1.1}}, "in_r²SCAN": {"start's_distance_from_the_void_Å": 2.0, "at_the_start": {"neighbours": {"O": {"count": 3, "shortest_Å": 1.68, "mean_Å": 1.71}, "Ta": {"count": 4, "shortest_Å": 2.59, "mean_Å": 2.96}}, "charge_e": 2.03, "volume_Å³": 8.4, "moment_μB": 0.0}, "host_atoms_displaced_over_1_Å_at_the_start": {}, "rise_in_the_cell's_pressure_on_insertion_GPa": 0.58, "estimated_change_at_a_relaxed_volume_eV": {"solution_energy": -0.01, "barrier": -0.01}, "at_the_top": {"neighbours": {"O": {"count": 2, "shortest_Å": 1.65, "mean_Å": 1.66}, "Ta": {"count": 3, "shortest_Å": 2.56, "mean_Å": 2.85}}, "charge_e": 1.92, "volume_Å³": 8.8, "moment_μB": 0.0}, "moving_most_across_the_top": "the guest", "at_the_end": {"neighbours": {"O": {"count": 4, "shortest_Å": 1.62, "mean_Å": 1.63}, "Ta": {"count": 2, "shortest_Å": 2.82, "mean_Å": 2.86}}, "charge_e": 3.31, "volume_Å³": 2.8, "moment_μB": 0.0}, "jump_Å": 2.19, "neighbours_left_behind": 4, "other_atoms_that_moved_over_1_Å": [], "band": [[0.0, 0.0], [0.1, 0.01], [0.1, 0.25], [0.6], [1.1, 0.65], [1.3, 0.74], [1.6, 0.83], [1.9, 0.85], [2.1, -0.19], [2.2, -0.53]], "other_bands'_tops_eV": ["1.13", "1.93 (unfinished)", "1.98 (unfinished)"], "moved_with_spin": false, "rise_in_the_cell's_pressure_from_start_to_top_GPa": 0.24}}, {"cell": 2, "doubts": ["Some of these results are doubtful; see the notes after them."], "solution_energy_eV": {"r²SCAN": 0.56, "PBEsol": 0.35, "RPBE": 0.73}, "barrier_eV": {"r²SCAN": 1.32, "PBEsol": 1.23, "RPBE": 1.29}, "top_over_the_element_eV": {"r²SCAN": 1.88, "PBEsol": 1.58, "RPBE": 2.02}, "end_over_start_eV": {"RPBE": 0.66}, "log10_of_the_hop's_rate_per_s": {"100 °C": {"r²SCAN": -4.9, "PBEsol": -3.7, "RPBE": -4.6, "spread": 1.2}, "400 °C": {"r²SCAN": 3.3, "PBEsol": 3.9, "RPBE": 3.5, "spread": 0.6}}, "host_settled_by_eV": {"r²SCAN": 1.46}, "in_r²SCAN": {"start's_distance_from_the_void_Å": 2.5, "at_the_start": {"neighbours": {"N": {"count": 1, "shortest_Å": 1.81, "mean_Å": 1.81}, "O": {"count": 1, "shortest_Å": 1.68, "mean_Å": 1.68}, "Ta": {"count": 5, "shortest_Å": 2.52, "mean_Å": 2.85}}, "charge_e": 1.41, "volume_Å³": 11.8, "moment_μB": 0.0}, "host_atoms_displaced_over_1_Å_at_the_start": {"N": 3, "O": 1}, "rise_in_the_cell's_pressure_on_insertion_GPa": 1.77, "estimated_change_at_a_relaxed_volume_eV": {"solution_energy": -0.06, "barrier": 0.04}, "at_the_top": {"neighbours": {"O": {"count": 1, "shortest_Å": 1.73, "mean_Å": 1.73}, "Ta": {"count": 4, "shortest_Å": 2.49, "mean_Å": 2.85}}, "charge_e": 0.91, "volume_Å³": 15.4, "moment_μB": 0.0}, "moving_most_across_the_top": "the guest", "at_the_end": {"neighbours": {"O": {"count": 2, "shortest_Å": 1.74, "mean_Å": 1.75}, "Ta": {"count": 4, "shortest_Å": 2.56, "mean_Å": 2.8}}, "charge_e": 1.17, "volume_Å³": 13.2, "moment_μB": 0.0}, "jump_Å": 2.02, "neighbours_left_behind": 5, "other_atoms_that_moved_over_1_Å": [], "band": [[0.0, 0.0], [0.1, 0.44], [0.7, 0.74], [1.1, 0.78], [1.6, 1.37], [1.9, 0.97], [2.0, 0.64]], "other_bands'_tops_eV": ["1.37", "1.37", "1.44", "1.50", "2.16"], "moved_with_spin": false, "rise_in_the_cell's_pressure_from_start_to_top_GPa": -0.73}, "notes_on_the_results": {"doubts": ["The host settled by 1.5 eV around this guest, so its cell is no longer quite the one that other guests met."]}}, {"cell": 2, "took_the_site_of_a_host_atom": "Ta", "doubts": ["Some of these results are doubtful; see the notes after them."], "solution_energy_eV": {"r²SCAN": -0.39, "PBEsol": -0.86}, "barrier_eV": {"r²SCAN": 1.83, "PBEsol": 1.92}, "top_over_the_element_eV": {"r²SCAN": 1.44, "PBEsol": 1.06, "RPBE": 1.25}, "end_over_start_eV": {"r²SCAN": 1.16, "RPBE": 1.27}, "log10_of_the_hop's_rate_per_s": {"100 °C": {"r²SCAN": -11.8, "PBEsol": -13.1, "RPBE": -11.4, "spread": 1.7}, "400 °C": {"r²SCAN": -0.5, "PBEsol": -1.3, "RPBE": -0.3, "spread": 1.0}}, "host_settled_by_eV": {"r²SCAN": 0.53}, "in_r²SCAN": {"start's_distance_from_the_void_Å": 3.6, "at_the_start": {"neighbours": {"Ta": {"count": 8, "shortest_Å": 2.49, "mean_Å": 2.65}}, "charge_e": -1.15, "volume_Å³": 16.8, "moment_μB": 0.0}, "host_atoms_displaced_over_1_Å_at_the_start": {"O": 1, "Ta": 1}, "rise_in_the_cell's_pressure_on_insertion_GPa": 1.61, "estimated_change_at_a_relaxed_volume_eV": {"solution_energy": 0.01, "barrier": -0.03}, "at_the_top": {"neighbours": {"Ta": {"count": 6, "shortest_Å": 2.43, "mean_Å": 2.64}}, "charge_e": -0.88, "volume_Å³": 18.6, "moment_μB": 0.0, "atoms_near": "Ta -1.92 0.97 1.12; Ta 2.44 0.40 0.12; Ta 0.68 -1.52 -1.86; Ta -0.86 -2.23 0.86; O -0.19 2.30 1.35; O 1.84 2.17 -0.64; Ta 0.62 1.05 2.68; Ta -2.19 -1.05 -1.69; N 2.69 -1.09 -1.26; N -3.25 0.28 -0.25; N 1.11 -0.05 -3.32; N -2.69 -2.32 -0.03; Ta 1.78 -1.61 2.68"}, "moving_most_across_the_top": "the guest", "at_the_end": {"neighbours": {"Ta": {"count": 7, "shortest_Å": 2.5, "mean_Å": 2.68}}, "charge_e": -1.14, "volume_Å³": 19.0, "moment_μB": 0.0}, "jump_Å": 2.59, "neighbours_left_behind": 5, "other_atoms_that_moved_over_1_Å": ["Ta 1.5"], "band": [[0.0, 0.0], [0.1, 0.26], [0.3, 0.28], [0.5, 0.47], [0.6, 0.84], [0.7, 1.2], [1.1, 1.63], [1.6, 1.79], [2.1, 1.6], [2.5, 1.24], [2.6, 1.12]], "other_bands'_tops_eV": ["1.79", "1.80", "1.03 (to no well)", "1.08 (to no well)"], "moved_with_spin": false, "rise_in_the_cell's_pressure_from_start_to_top_GPa": 0.85}, "notes_on_the_results": {"doubts": ["The host settled by 0.5 eV around this guest, so its cell is no longer quite the one that other guests met."]}}, {"cell": 3, "solution_energy_eV": {"r²SCAN": 0.65, "PBEsol": 0.4, "RPBE": 1.0}, "barrier_eV": {"r²SCAN": 1.38, "PBEsol": 1.24, "RPBE": 1.3}, "top_over_the_element_eV": {"r²SCAN": 2.03, "PBEsol": 1.63, "RPBE": 2.3}, "end_over_start_eV": {"r²SCAN": 1.2, "PBEsol": 1.15, "RPBE": 1.17}, "log10_of_the_hop's_rate_per_s": {"100 °C": {"r²SCAN": -5.7, "PBEsol": -3.8, "RPBE": -4.7, "spread": 1.9}, "400 °C": {"r²SCAN": 2.8, "PBEsol": 3.9, "RPBE": 3.4, "spread": 1.1}}, "in_r²SCAN": {"start's_distance_from_the_void_Å": 2.2, "at_the_start": {"neighbours": {"N": {"count": 2, "shortest_Å": 1.74, "mean_Å": 1.76}, "O": {"count": 2, "shortest_Å": 1.63, "mean_Å": 1.63}, "Ta": {"count": 2, "shortest_Å": 2.75, "mean_Å": 2.82}}, "charge_e": 3.22, "volume_Å³": 3.2, "moment_μB": 0.0}, "host_atoms_displaced_over_1_Å_at_the_start": {}, "rise_in_the_cell's_pressure_on_insertion_GPa": -0.22, "estimated_change_at_a_relaxed_volume_eV": {"solution_energy": 0.0, "barrier": 0.0}, "at_the_top": {"neighbours": {"N": {"count": 1, "shortest_Å": 1.7, "mean_Å": 1.7}, "Ta": {"count": 2, "shortest_Å": 3.14, "mean_Å": 3.15}}, "charge_e": 1.48, "volume_Å³": 16.6, "moment_μB": 0.0, "atoms_near": "N -0.95 1.31 0.53; O -1.08 -1.25 1.76; O 0.07 0.52 -2.59; O -1.39 -2.10 -0.82; O 2.02 2.03 -0.59; N 0.87 -2.97 0.29; Ta -2.34 0.45 2.05; Ta 0.61 3.05 0.61; O 2.31 1.53 1.81; Ta 1.63 -2.71 -1.61; Ta -1.07 -3.23 1.05; O 0.06 -2.05 -2.95"}, "moving_most_across_the_top": "the guest", "at_the_end": {"neighbours": {"N": {"count": 1, "shortest_Å": 1.76, "mean_Å": 1.76}, "O": {"count": 1, "shortest_Å": 1.83, "mean_Å": 1.83}, "Ta": {"count": 1, "shortest_Å": 2.97, "mean_Å": 2.97}}, "charge_e": 1.63, "volume_Å³": 16.1, "moment_μB": 0.0}, "jump_Å": 2.06, "neighbours_left_behind": 5, "other_atoms_that_moved_over_1_Å": [], "band": [[0.0, 0.0], [0.0, 0.11], [0.3, 0.44], [1.0, 1.15], [1.3, 0.59], [1.3, 0.69], [1.3, 0.78], [1.7, 1.45], [2.1, 1.25]], "other_bands'_tops_eV": ["1.45", "1.83", "1.97 (unfinished)", "2.25 (unfinished)", "2.45 (unfinished)"], "moved_with_spin": false, "rise_in_the_cell's_pressure_from_start_to_top_GPa": -0.26}}, {"cell": 3, "log10_of_the_hop's_rate_per_s": {"100 °C": {"r²SCAN": -3.2, "PBEsol": -0.8, "RPBE": -2.9, "spread": 2.4}, "400 °C": {"r²SCAN": 4.3, "PBEsol": 5.5, "RPBE": 4.4, "spread": 1.2}}, "in_r²SCAN": {"start's_distance_from_the_void_Å": 0.8, "at_the_start": {"neighbours": {"N": {"count": 1, "shortest_Å": 1.74, "mean_Å": 1.74}, "O": {"count": 1, "shortest_Å": 1.69, "mean_Å": 1.69}, "Ta": {"count": 7, "shortest_Å": 2.56, "mean_Å": 2.85}}, "charge_e": 1.03, "volume_Å³": 11.0, "moment_μB": 0.0}, "host_atoms_displaced_over_1_Å_at_the_start": {}, "rise_in_the_cell's_pressure_on_insertion_GPa": 0.8, "estimated_change_at_a_relaxed_volume_eV": {"solution_energy": -0.01, "barrier": -0.04}, "at_the_top": {"neighbours": {"N": {"count": 3, "shortest_Å": 1.7, "mean_Å": 1.86}, "O": {"count": 1, "shortest_Å": 1.66, "mean_Å": 1.66}, "Ta": {"count": 4, "shortest_Å": 2.65, "mean_Å": 2.84}}, "charge_e": 2.94, "volume_Å³": 4.4, "moment_μB": 0.0, "atoms_near": "O 1.21 -1.06 0.39; N -0.44 0.87 -1.39; N -0.69 0.62 1.45; N -1.39 -1.67 -0.03; Ta -0.29 -1.92 1.81; Ta -2.18 1.59 0.18; Ta 0.80 2.51 -1.05; O 2.06 -0.86 -2.03; O 2.61 1.32 -1.00; Ta 0.31 2.67 1.68; Ta 3.21 -0.68 -0.47; Ta 0.11 0.67 -3.45; N -1.34 -0.75 -3.24; O 3.33 0.29 1.33"}, "moving_most_across_the_top": "the guest", "at_the_end": {"neighbours": {"N": {"count": 3, "shortest_Å": 1.7, "mean_Å": 1.75}, "O": {"count": 1, "shortest_Å": 1.68, "mean_Å": 1.68}, "Ta": {"count": 3, "shortest_Å": 2.56, "mean_Å": 2.81}}, "charge_e": 3.13, "volume_Å³": 3.4, "moment_μB": 0.0}, "jump_Å": 2.04, "neighbours_left_behind": 4, "other_atoms_that_moved_over_1_Å": [], "band": [[0.0, 0.0], [0.9, 0.17], [1.0, 0.29], [1.0, 0.27], [1.0, -0.01], [1.6, 1.26], [2.0, 0.86]], "band's_warnings": ["neb_end_point"], "other_bands'_tops_eV": ["1.44 (unfinished)", "1.69 (unfinished)", "1.83 (unfinished)", "1.85 (unfinished)", "2.15 (unfinished)", "2.19 (unfinished)"], "moved_with_spin": false, "rise_in_the_cell's_pressure_from_start_to_top_GPa": 0.82}}], "run_times": ["a search for paths on the learned potential PET-MAD-S 1.6 (113 atoms): 4,038 s on 16 vCPUs (AMD EPYC).", "r²SCAN relaxations and elastic bands in our DFT code, for a guest in a void, 14 runs (113 atoms): 624 to 3,882 s each on 16 vCPUs (AMD EPYC, AMD EPYC 9755, Intel Xeon, Intel Xeon 6975P-C).", "searches for saddles and their ends with a learned potential, and not DFT, 10 runs (113 atoms): 47 to 221 s each on one shared H100.", "a search for paths on the learned potential PET-MAD-S 1.6, 4 runs (113 atoms): 2,242 to 4,423 s each on 4 vCPUs (AMD EPYC).", "r²SCAN relaxations and elastic bands in our DFT code, for a guest in a void, 6 runs (113 atoms): 67 to 134 s each on one H100.", "searches for lower electronic states, and single points in r²SCAN, PBEsol and RPBE, in our DFT code, 4 runs (112 to 113 atoms): 49 to 140 s each on one H100.", "searches for lower electronic states, and single points in r²SCAN, PBEsol and RPBE, in our DFT code, 5 runs (112 to 113 atoms): 1,280 to 13,069 s each on 16 vCPUs (AMD EPYC 9755, Intel Xeon).", "r²SCAN relaxation of an element's crystal in our DFT code (2 atoms): 8 s on 8 vCPUs (AMD EPYC).", "PBEsol relaxation of an element's crystal in our DFT code (2 atoms): 13 s on 8 vCPUs (AMD EPYC).", "RPBE relaxation of an element's crystal in our DFT code (2 atoms): 13 s on 8 vCPUs (AMD EPYC).", "searches for lower electronic states, and single points in r²SCAN, PBEsol and RPBE, in our DFT code, 2 runs (112 atoms): 53 to 59 s each on one H200."]}